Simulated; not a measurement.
{"formula": "CsKNaI3", "space_group": "P2_1/m", "property": "orbital make-up of the electronic states", "method": {"name": "r²SCAN+rVV10, with Löwdin's projections of the states", "program": "our DFT code", "known_error": "In our tests on 61 crystals, our DFT code and VASP agreed within 0.05 eV on a centre and 1 point on a share nine times in ten, but another choice of orbitals often changes a share by 10 to 60% of itself, and typically moves a centre by 0.1 eV, or by 0.3 for an early metal's d and 0.7 for a metal's p."}, "notes": ["Our DFT code projects the states on free atoms' orbitals, made orthogonal by Löwdin's method, and our own script averages over energy, so counts and shares are approximate.", "A shell's centre is the mean energy of the middle 80% of its filled states, over all its element's atoms, and its marks are the means around their 10% and 90% points. Its count includes its share of the bonds, so a formally empty shell has one too.", "Energies are from the valence-band top, and states are counted down to −17 eV. A shell may have gaps between its marks, so its centre is a mean and needn't be a level. Weight in a distant band can pull a mark far out, and the centre too.", "The shares of the highest filled and the lowest empty state are means over any states that are degenerate with them. Those within 0.3 eV can differ, since a flatter band nearby can outweigh that state.", "The empty d shell of Cs isn't projected on, so the other atoms' shares take in part of that weight.", "These states are calculated without spin–orbit coupling, which would split Cs 5p and I 5p.", "The remaining notes are on the crystal's structure and ground state.", "The gap of a halide in r²SCAN+rVV10 is typically 25 to 35% too narrow, by our tests.", "With spin–orbit coupling a gap in r²SCAN+rVV10 is usually too narrow, so it needn't be nearer the real one than the gap without."], "caution": "Some of these results are doubtful; see the notes after them.", "values": {"filled_shells": {"Cs 5p": {"electrons_per_atom": 6.0, "centre_eV": -7.21, "lower_mark_eV": -7.3, "upper_mark_eV": -7.2}, "K 3p": {"electrons_per_atom": 6.0, "centre_eV": -12.65, "lower_mark_eV": -12.7, "upper_mark_eV": -12.6}, "I 5p": {"electrons_per_atom": 5.7, "centre_eV": -0.8, "lower_mark_eV": -1.5, "upper_mark_eV": -0.2}}, "shares_within_0.3_eV_of_the_valence_band_top_percent": {"I 5p": 98, "the rest": 2}, "shares_within_0.3_eV_of_the_conduction_band_bottom_percent": {"I 5p": 4, "the rest": 96}, "shares_of_the_highest_filled_state_percent": {"I 5p": 99, "the rest": 1}, "shares_of_the_lowest_empty_state_percent": {"I 5p": 1, "the rest": 99}}, "structure": {"cell": {"a": 9.357, "b": 5.411, "c": 11.116, "beta": 108.52}, "sites": [["Cs", "2e", 0.2254, 0.25, 0.2573], ["K", "2e", 0.6787, 0.25, 0.1211], ["Na", "2e", 0.1502, 0.25, 0.6292], ["I", "2e", 0.085, 0.25, 0.8809], ["I", "2e", 0.5126, 0.25, 0.7988], ["I", "2e", 0.7983, 0.25, 0.4771]], "relaxed_in": "r²SCAN+rVV10", "starting_structure": "a calculated one from the Alexandria database"}, "ground_state": {"method": "r²SCAN+rVV10", "program": "our DFT code", "energy_above_hull_meV_per_atom": 60, "magnetic_order": "none"}, "notes_on_the_results": {"notes": ["The highest energy at which Cs 5p holds most of the states is −7.11 eV, and the next band begins 5.25 eV above that. The highest energy at which K 3p holds most of the states is −12.56 eV, and the next band begins 1.30 eV above that.", "The rest of the states lies in shells that aren't named, such as most elements' outer s, or in no orbital, as between the atoms. At the conduction-band bottom it is so large that the named shells are a poor description. Most metals' empty p shells aren't projected on, so their neighbours' counts and shares take in part of that weight."]}, "run_times": {"this_property": ["Our DFT code, r²SCAN+rVV10 single point with density of states (12 atoms, 45 k-points, 420-point k-mesh for the density of states): 88 s on 16 vCPUs (Intel Xeon)."]}}